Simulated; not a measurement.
{"formula": "Au7GaBi2", "space_group": "P-4m2", "property": "orbital make-up of the electronic states", "method": {"name": "r²SCAN, with Löwdin's projections of the states", "program": "our DFT code", "known_error": "In our tests on 61 crystals, our DFT code and VASP agreed within 0.05 eV on a centre and 1 point on a share nine times in ten, but another choice of orbitals often changes a share by 10 to 60% of itself, and typically moves a centre by 0.1 eV, or by 0.3 for an early metal's d and 0.7 for a metal's p."}, "notes": ["Our DFT code projects the states on free atoms' orbitals, made orthogonal by Löwdin's method, and our own script averages over energy, so counts and shares are approximate.", "A shell's centre is the mean energy of the middle 80% of its filled states, over all its element's atoms, and its marks are the means around their 10% and 90% points. Its count includes its share of the bonds, so a formally empty shell has one too.", "Energies are from the Fermi level, and states are counted down to −12 eV, or −17 for Ga 4s, Ga 4p, Bi 6s and Bi 6p. A shell may have gaps between its marks, so its centre is a mean and needn't be a level. Weight in a distant band can pull a mark far out, and the centre too.", "Densities of states are of both spins, and are converged to about 5%, except beside narrow peaks and in dips. Those at the Fermi level are averaged over about 0.1 eV, so beside a steep edge they take in its tail.", "The rest of the states lies in shells that aren't named, such as most elements' outer s, or in no orbital, as between the atoms. Most metals' empty p shells aren't projected on, so their neighbours' counts and shares take in part of that weight.", "These states are calculated without spin–orbit coupling, which would split Au 5d and Bi 6p."], "values": {"filled_shells": {"Au 5d": {"electrons_per_atom": 9.7, "centre_eV": -4.51, "lower_mark_eV": -6.2, "upper_mark_eV": -2.6}, "Ga 4s": {"electrons_per_atom": 1.5, "centre_eV": -6.34, "lower_mark_eV": -9.1, "upper_mark_eV": -1.1}, "Ga 4p": {"electrons_per_atom": 2.2, "centre_eV": -4.01, "lower_mark_eV": -7.5, "upper_mark_eV": -0.6}, "Bi 6s": {"electrons_per_atom": 2.0, "centre_eV": -11.1, "lower_mark_eV": -12.4, "upper_mark_eV": -4.3}, "Bi 6p": {"electrons_per_atom": 3.1, "centre_eV": -3.47, "lower_mark_eV": -6.7, "upper_mark_eV": -0.5}}, "states_at_the_fermi_level_per_eV_per_atom": 0.35, "mean_states_per_eV_per_atom_in_ranges_from_the_fermi_level": {"−1.5 to 0 eV": 0.36, "−0.3 to 0 eV": 0.33, "0 to 0.3 eV": 0.42, "0 to 1.5 eV": 0.37}, "shares_at_the_fermi_level_percent": {"Bi 6p": 38, "Au 5d": 18, "Ga 4p": 9, "Ga 4s": 4, "Bi 6s": 1, "the rest": 30}, "states_at_the_fermi_level_per_eV_per_atom_of_its_element": {"Au 5d": 0.09, "Ga 4s": 0.15, "Ga 4p": 0.33, "Bi 6s": 0.009, "Bi 6p": 0.68}}, "structure": {"cell": {"a": 3.892, "c": 13.744}, "sites": [["Au", "1a", 0, 0, 0], ["Au", "1b", 0.5, 0.5, 0], ["Au", "1c", 0.5, 0.5, 0.5], ["Au", "2g", 0, 0.5, 0.1519], ["Au", "2g", 0, 0.5, 0.3542], ["Ga", "1d", 0, 0, 0.5], ["Bi", "2g", 0, 0.5, 0.7489]], "relaxed_in": "r²SCAN", "starting_structure": "a calculated one from the Alexandria database"}, "ground_state": {"method": "r²SCAN", "program": "our DFT code", "energy_above_hull_meV_per_atom": 80, "magnetic_order": "none"}, "notes_on_the_results": {"notes": ["Within 1.5 eV of the Fermi level the density of states, per eV and atom and averaged over about 0.1 eV, is highest (0.44) at +0.25 eV. Within 1.5 eV of the Fermi level it is lowest (0.27) at the upper end of that range."]}, "run_times": {"this_property": ["Our DFT code, r²SCAN single point with density of states (10 atoms, 243 k-points, 1,445-point k-mesh for the density of states): 24 s on 16 vCPUs (AMD EPYC)."]}}